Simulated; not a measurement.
{"formula": "Cm2OS2", "space_group": "P2_1/c", "property": "relaxed structure and formation energy", "method": {"name": "r²SCAN", "program": "dft", "known_error": "On compounds of Pa to Cm in our tests, with or without rVV10, it missed over 50 measured formation enthalpies by 0.07 to 0.08 eV per atom and 147 volumes by 2.2% on average."}, "notes": ["DFT took every step of the relaxation. No distortion of lower symmetry was looked for, except any that an order of spins or orbitals brings, so the crystal may be unstable against one.", "The values with spin–orbit coupling rest on a further run, with no atom moved and the spins started along c. All the others leave it out. With Pa to Cm we haven't tested the coupling's effect on the formation energy against measurement, and it can differ much between functionals and between programs.", "The hull is built from a list of measured and predicted phases of these elements, in the same method. Most of those were relaxed by a learned potential and then loosely by DFT, which in a few left the potential's cell as it was.", "In our tests the cohesive energies of Th to Cm missed by up to 1 eV per atom.", "The density takes Cm's mass number as 247.", "A label such as Cm1 counts that element's sites, in the structure's order.", "Nearly all the compounds of Cm from which the hull is built are copies of like elements' compounds, so a missing competing phase is likelier than usual.", "Curium has no stable isotope, so this crystal is radioactive.", "The gap in r²SCAN is typically 20 to 30% too narrow, by our tests.", "With spin–orbit coupling a gap in r²SCAN is usually too narrow, so it needn't be nearer the real one than the gap without.", "r²SCAN can choose the wrong magnetic order, or give one to a crystal that really has none."], "structure": {"cell": {"a": 8.441, "b": 7.119, "c": 6.997, "beta": 98.77}, "sites": [["Cm", "4e", 0.0812, 0.1362, 0.3136], ["Cm", "4e", 0.3626, 0.5553, 0.2498], ["O", "4e", 0.1176, 0.0863, 0.6488], ["S", "4e", 0.1764, 0.6441, 0.5662], ["S", "4e", 0.4215, 0.2237, 0.4709]], "relaxed_in": "r²SCAN", "before_relaxation": {"source": "a guess, made by putting other elements into another crystal's structure, with its cell estimated from like compounds, by learned potentials and a fit to DFT's volumes", "space_group": "P2_1/c", "cell": {"a": 8.457, "b": 7.081, "c": 7.014, "beta": 99.34}, "sites": [["Cm", "4e", 0.079, 0.1384, 0.3169], ["Cm", "4e", 0.3622, 0.5548, 0.2489], ["O", "4e", 0.1171, 0.0874, 0.6492], ["S", "4e", 0.1779, 0.6405, 0.5678], ["S", "4e", 0.4222, 0.2236, 0.4709]]}}, "values": {"formation_energy_eV_per_atom": -2.758, "energy_above_hull_meV_per_atom": 7, "cohesive_energy_eV_per_atom": 6.02, "band_gap_eV": 2.63, "gap_is_direct": false, "least_direct_gap_eV": 2.75, "density_g_per_cm3": 9.18, "volume_Å3_per_atom": 20.77, "magnetic_order": "antiferromagnetic", "kind_of_order_is_decided_in_this_method": true, "net_moment_μB_per_formula_unit": 0.0, "formation_energy_with_spin_orbit_eV_per_atom": -2.734, "band_gap_with_spin_orbit_eV": 2.5, "dimensions_of_bonding": 3, "is_polar": false, "nearest_neighbours_Å": {"Cm–O": 2.31, "Cm–S": 2.82}, "neighbours": {"Cm1": "3 O (1 at 2.33 and 2 at 2.35 Å) and 4 S at 2.84 to 3.17 Å", "Cm2": "1 O at 2.31 Å and 6 S at 2.82 to 2.97 Å", "O": "4 Cm (1 at 2.31, 1 at 2.33 and 2 at 2.35 Å)", "S1": "5 Cm at 2.84 to 3.17 Å", "S2": "5 Cm at 2.82 to 2.98 Å"}, "shortest_distances_of_other_pairs_Å": {"Cm–Cm": 3.68}, "lowest_mixture_of_other_formulas": [{"formula": "Cm2S3", "space_group": "Pnma", "share_of_atoms": 0.5, "formation_energy_eV_per_atom": -2.266, "structure_is_by_analogy": true}, {"formula": "Cm2O2S", "space_group": "P-3m1", "share_of_atoms": 0.5, "formation_energy_eV_per_atom": -3.264, "structure_is_by_analogy": true}], "energy_above_that_mixture_meV_per_atom": 7}, "notes_on_the_results": {"notes": ["Through its 3 O and 4 S, Cm1 shares a face with 1 Cm, edges with 8 Cm, and corners with 6 Cm. Through its 1 O and 6 S, Cm2 shares a face with 1 Cm, edges with 8 Cm, and corners with 8 Cm.", "The formation energy is relative to antiferromagnetic distorted double hcp Cm, O₂ molecules and orthorhombic S₈.", "Another structure of this formula, one built by analogy in space group Pnma, lies 2 meV per atom above the crystal, which counts as a tie, and its volume is about 3% larger.", "The relaxed crystal is itself among the listed phases, one built by analogy with a form of Sm₂OS₂.", "The band gap is indirect, from Γ to the zone-boundary point k = (0.5, 0.5, 0). The least direct gap lies at a point near k = (0.5, 0.42, 0). Here k is in the reciprocal axes of the conventional cell."]}, "run_times": {"relaxation_and_ground_state": ["r²SCAN single point, 13 runs (20 atoms, 24 k-points, spin-polarised): from 23 s to 41 s (both of those: light settings) on 4 vCPUs (AMD EPYC), summing to 7.0 min.", "r²SCAN single point, 49 runs (spin-polarised): from 10 s (20 atoms, 24 k-points, light settings) to 2.7 min (20 atoms, 112 k-points) on 16 vCPUs, summing to 24 min.", "r²SCAN relaxation (20 atoms, 24 k-points, spin-polarised, 7 steps): 2.6 min on 16 vCPUs (Intel Xeon).", "r²SCAN single point with band energies, 4 runs (20 atoms, spin-polarised): from 34 s (18 k-points, bands at 17 k-points) to 2.3 min (112 k-points, bands at 106 k-points) on 16 vCPUs, summing to 5.5 min.", "r²SCAN+SOC single point with band energies, 2 runs (20 atoms, 18 k-points): 2.0 min (bands at 17 k-points) and 35 min (with a search for the band edges over many further k-points) on 16 vCPUs.", "Together these used 19 vCPU-hours."]}}